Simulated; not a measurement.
{"formula": "Ca2Au6Ge", "space_group": "P-3m1", "property": "plasma frequency and Fermi velocity", "method": {"name": "r²SCAN", "program": "The DFT code and BoltzTraP2 26.3.1", "known_error": "In our tests on 28 metals, its plasma frequencies missed the measured ones by 13% in the median and were mostly too high, most of all in the magnets Fe and FeSn, at 1.7 and 2.6 times the measured."}, "notes": ["BoltzTraP2 interpolated the bands from 395 irreducible k-points. The sums over the Fermi surface are at 300 K, without spin–orbit coupling. The plasma frequency is Drude's, unscreened. All electrons are taken to have one mean free path λ, which isn't calculated. Correlations that make electrons heavier are left out."], "structure": {"cell": {"a": 6.187, "c": 5.564}, "sites": [["Ca", "2d", "1/3", "2/3", 0.1738], ["Au", "6i", 0.1819, 0.8181, 0.6891], ["Ge", "1a", 0, 0, 0]], "relaxed_in": "r²SCAN", "starting_structure": "a calculated one from the Alexandria database"}, "values": {"plasma_frequency_eV": 5.1, "rms_fermi_velocity_1e5_m_per_s": 8.06, "resistivity_times_mean_free_path_1e-16_ohm_m2": 16.0, "lowest_plasma_frequency_eV": 4.07, "highest_plasma_frequency_eV": 5.55, "resistivity_times_mean_free_path_along_best_axis_1e-16_ohm_m2": 13.9, "resistivity_times_mean_free_path_along_worst_axis_1e-16_ohm_m2": 22.9}, "ground_state": {"method": "r²SCAN", "program": "dft", "energy_above_hull_meV_per_atom": 32, "magnetic_order": "none"}, "notes_on_the_results": {"notes": ["The plasma frequency is 5.55 eV in the ab plane and 4.07 along c, with a root mean square of 5.10. On their own k-mesh, these sums have 0.31 states per eV and atom at the Fermi level.", "The resistivity times λ is 13.9 × 10⁻¹⁶ Ω m² in the ab plane and 22.9 along c, with a harmonic mean of 16.0."]}, "run_times": {"this_property": ["r²SCAN single point with band energies (9 atoms, 336 k-points, bands at 62 k-points): 35 s on 4 vCPUs (AMD EPYC).", "r²SCAN single point with band energies, 4 runs (9 atoms, 336 k-points): from 13 s (bands at 142 k-points) to 23 s (bands at 320 k-points) on 16 vCPUs (AMD EPYC), summing to 74 s.", "BoltzTraP2, band interpolation and Boltzmann transport, 3 runs (9 atoms, 4 bands): from 7 s (395 irreducible k-points) to 12 s (142 irreducible k-points) on 4 vCPUs (AMD EPYC), summing to 30 s.", "Together these used 24 vCPU-minutes."]}}